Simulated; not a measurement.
{"property": "capture of carriers at a defect's level", "host": "β-Ga₂O₃", "formula": "Ga2O3", "space_group": "C2/m", "defect": "Li on a site of Ga next to Si on a site of Ga", "symbol": "Li_Ga–Si_Ga", "level": "(0/-1)", "lies_on": "site 1 of Ga's 2 kinds (4 O at a mean 1.84 Å in the crystal) and site 1 of Ga's 2 kinds (4 O at a mean 1.84 Å in the crystal)", "method": "Every value is calculated by DFT, and not measured, in our plane-wave PAW DFT code. Each is under its method's name: the screened hybrid HSE06; DD-r²SCAN, which is r²SCAN with a share of 1/ε∞ = 0.265 of unscreened exact exchange; the middle-range hybrid HISS; or plain r²SCAN, whose gap is too narrow. The cell has 170 sites, on r²SCAN's lattice, with one mean-value k-point and smooth cutoffs centred on 510 eV (HSE06 and HISS) and 540 eV (DD-r²SCAN and r²SCAN). Each charge's start came from a search of many sites, shapes and spins in r²SCAN and HSE06, on an earlier build. HSE06 relaxed those starts. To find two states that a downhill path joins, one charge's structure is then given the other charge and relaxed. Each method relaxed both states at those spins, and followed each along the line through the minima, with closed shells kept unpolarised. Lower electronic states were searched for at both minima's structures, and not at the other points. The points take a looser SCF tolerance than the default, which moved a test's energy by under 0.2 meV. Where the carrier leaves its orbital on the defect, the difference of the two curves is extended as a straight line. Levels have Kumagai and Oba's correction (Phys. Rev. B 89, 195205), and count from that method's own band edges. The ions beyond the cell are added, as a second vibration that a point charge displaces, to the relaxation energies, Huang–Rhys factors, light, barriers and cross-sections. Cross-sections follow Alkauskas, Yan and Van de Walle (Phys. Rev. B 90, 075202), on each method's anharmonic curves. All take HSE06's electron–phonon coupling with the bands within 26 meV of the edge, uncorrected for the cell's charge, and a point charge's Sommerfeld factor at HSE06's harmonic mean mass. That analysis is by our own code. There is no spin–orbit coupling, dispersion term, vibrational entropy or narrowing of the gap by vibrations.", "lab_check": {"result": "This kind missed most of the marks that were set before it was compared with measurements. Only its levels passed. The figures are HSE06's, mostly for Si, Ge and GaN, and no gate oxide or silicon nitride was checked.", "levels": "Passed in HSE06 and DD-r²SCAN, and missed in the other two. 55 of 57 were found, and missed by 0.13 eV on average (10% of the gap), and by up to 0.67. DD-r²SCAN's missed by 0.13, HISS's by 0.18 and r²SCAN's by 0.28. Differences within a host missed by 0.14 eV, which is 90% of their mean size, though those over 0.2 eV had the right sign in 93% of pairs. The only three in oxides (Ga₂O₃ and ZnO) were all about 0.4 eV too shallow (34 to 71% of their depth). HSE06's gaps of GaN and AlN are 8% too narrow, and the other hybrids' 5 to 16% too wide. Oxides' gaps may be further off.", "relaxation_energies": "Missed. 20 were too large by 0.17 eV on average (53% of the measured mean), as an offset and not a factor, and the other hybrids' were larger still. In GaN about 0.07 eV of that comes from how the measured ones are defined. Changes within a host were good to 28%, and those over 0.1 eV had the right sign in 96% of pairs. Ten phonon energies were 37% too low, largely as they leave out the ions beyond the cell.", "light": "Missed. All 16 energies were too low, by 0.45 eV on average (17%; DD-r²SCAN's missed by 12% and HISS's by 11%) and by up to 1.3 in ZnO, though changes over 0.2 eV within a host all had the right sign. Ten widths in GaN were within 11% on average, but their order was unreliable.", "cross_sections": "Missed badly. 30 of 44 got a value. The 16 that release under three times their relaxation energy were off by a median factor of 10, and by up to 10⁵. The other 14 were off by a median factor of about 6,000, and by up to 10¹⁰ or more, nearly all too low, as were all 7 at attractive centres.", "barriers": "Missed. The cross-sections' own had a value for only 11, which missed by 0.02 eV on average, or as much as their size. Of the 16 classical barriers on the curves, 8 were under 0.1 eV, and the rest were 0.12 to 2.3 eV. So a high barrier or a small cross-section here doesn't show that the real capture is slow."}, "known_error": "A random sample, of 69 levels of 25 defects, was repeated in HSE06 in a cell about twice as large, at one k-point. In gaps over 2 eV the levels moved by 0.3% of the gap on average, the relaxation energies by 1.5% of their mean and the barriers by 5% of theirs. In narrower gaps those were 1.3%, 7% and 27%, the last mostly in a few cases. Cross-sections typically moved under twofold, but at worst by over 10⁵ (in Ge). By the later, fuller set of those repeats, about one in nine distances between the minima, and one in seven Huang–Rhys factors, moved by 10% or more. Searching 26 crossings in all coordinates changed their barriers by about 20% of their mean, and lowered 5 by over 0.1 eV. In a small cell, VASP's HSE06 repeated 172 sums of the two relaxation energies to 0.3% of their mean in the wider gaps, and to 0.5% in the narrower. In one more it ended in another electronic state, and was 55% higher. A barrier that rests on an extended curve is rough. Searching 61 defects again, with three times the random moves, found a lower state at 7 of their 183 stable charges (4%).", "definitions": "Q is the mass-weighted distance along the straight line from the higher charge's minimum (x = 0) to the lower's (x = 1). A charge's relaxation energy is its energy at the other's structure above its own minimum. Its phonon energy is from the cell's curvature along Q about that minimum, and its Huang–Rhys factor counts the phonons in its relaxation. A barrier on the curves is the least classical energy at which the two states meet, with the carrier at its band's edge. Tunnelling or a crossing off the line can make a real activation energy far lower, and a repulsive centre's field adds to it. Marcus's is (released − λ)²/4λ, for the mean relaxation energy λ, where the two are within twofold. A capture is inverted if it releases more than the final charge's relaxation energy. Light's energies are vertical ones, between the level and that band's edge. They're given where they lie in the gap and both charges keep the carrier on the defect, and don't show that it glows. A width is at half height, for a Gaussian. It takes one vibration along the line for all those in the cell, and so is narrower than they would give wherever soft and stiff ones both take part. A cross-section is for direct capture by many phonons alone, into one final structure, and is the coefficient over √(3kT/m), with the density-of-states mass. It leaves out capture through excited or hydrogen-like states, other vibrations, Auger capture and light, so a real one can be far larger. The carrier is taken to be in its band, though many oxides trap holes by themselves. A host's atom between the sites, with an empty site beside it, has sometimes just swung aside by about 1 Å, with its bonds whole. A small v is a vacancy.", "notes_with_values_in_HSE06_unless_they_name_another_method": ["In this host HSE06 traps a hole with no defect, about 0.24 eV from its band's edge. So a defect binds one only by as much as its level is deeper than that.", "Some of these results are doubtful; see the notes after them."], "band_gap_eV": {"HSE06": 4.21, "DD-r²SCAN": 5.54, "HISS": 5.39, "r²SCAN": 3.02}, "level_above_valence_band_eV": {"HSE06": 1.43, "DD-r²SCAN": 2.24, "HISS": 2.05, "r²SCAN": 0.69}, "distance_between_the_minima_u½Å": {"HSE06": 2.26, "DD-r²SCAN": 2.34, "HISS": 2.4, "r²SCAN": 1.75}, "longest_move_of_an_atom_Å": {"HSE06": 0.22, "DD-r²SCAN": 0.19, "HISS": 0.18, "r²SCAN": 0.18}, "part_of_each_relaxation_energy_from_ions_beyond_the_cell_eV": 0.3, "states": [{"charge": 0, "net_spin_μB": 1, "structure_in_HSE06": "One Li lies on a 4-fold site of Ga, with 4 O at 1.85 to 1.99 Å. One Si lies on a 4-fold site of Ga, with 4 O at 1.60 to 1.67 Å. Those two atoms are 2.89 Å apart.", "relaxation_is_a_rough_one_from_an_extended_curve_in": "r²SCAN", "relaxation_energy_eV": {"HSE06": 1.02, "DD-r²SCAN": 1.28, "HISS": 1.36, "r²SCAN": 0.66}, "phonon_energy_meV": {"HSE06": 37, "DD-r²SCAN": 38, "HISS": 38, "r²SCAN": 33}, "Huang_Rhys_factor": {"HSE06": 23.0, "DD-r²SCAN": 29.0, "HISS": 31.0, "r²SCAN": 15.0}}, {"charge": -1, "net_spin_μB": 0, "structure_in_HSE06": "One Li lies on a 4-fold site of Ga, with 4 O at 1.88 to 1.97 Å. One Si lies on a 4-fold site of Ga, with 4 O at 1.60 to 1.67 Å. Those two atoms are 2.98 Å apart.", "relaxation_energy_eV": {"HSE06": 1.35, "DD-r²SCAN": 1.45, "HISS": 1.51, "r²SCAN": 0.95}, "phonon_energy_meV": {"HSE06": 43, "DD-r²SCAN": 44, "HISS": 45, "r²SCAN": 43}, "Huang_Rhys_factor": {"HSE06": 28.0, "DD-r²SCAN": 30.0, "HISS": 31.0, "r²SCAN": 19.0}}], "electron_capture": {"reaction": "Li_Ga–Si_Ga(0) + e⁻ → Li_Ga–Si_Ga(-1)", "centre": "neutral", "energy_released_eV": {"HSE06": 2.78, "DD-r²SCAN": 3.31, "HISS": 3.34, "r²SCAN": 2.33}, "Marcus's_barrier_eV": {"HSE06": 0.54, "DD-r²SCAN": 0.69, "HISS": 0.64, "r²SCAN": 0.72}, "emitted_light_eV": {"HSE06": 1.43, "DD-r²SCAN": 1.85, "HISS": 1.84, "r²SCAN": 1.38}, "its_width_at_0_K_eV": {"HSE06": 0.62, "DD-r²SCAN": 0.63, "HISS": 0.64, "r²SCAN": 0.57}, "absorbed_light_that_frees_the_carrier_eV": {"HSE06": 3.8, "DD-r²SCAN": 4.58, "HISS": 4.7}, "doubts_on_the_cross_section": "The coupling along the line is very weak, as it is where symmetry forbids it, so other vibrations, or a band just past the edge, may carry the capture.", "direct_multiphonon_cross_section_at_300_K_cm²": {"HSE06": 2e-22, "DD-r²SCAN": 1.4e-24, "HISS": 2.4e-24, "r²SCAN": 1.2e-22}, "its_range_among_the_hybrids_in_decades": 2.2, "in_HSE06": {"coupling_eV_per_u½Å": 0.0004, "coupling_taken_at": "Li_Ga–Si_Ga(-1)", "Sommerfeld_factor_at_300_K": 1.0, "coefficient_at_300_K_cm³_per_s": 4.5e-15, "cross_section_cm²": {"150 K": 4e-23, "450 K": 9.2e-22}, "its_activation_energy_near_300_K_eV": 0.09}}, "hole_capture": {"reaction": "Li_Ga–Si_Ga(-1) + h⁺ → Li_Ga–Si_Ga(0)", "centre": "attractive", "energy_released_eV": {"HSE06": 1.43, "DD-r²SCAN": 2.24, "HISS": 2.05, "r²SCAN": 0.69}, "barrier_rests_on_an_extended_curve_in": "HSE06, DD-r²SCAN, HISS and r²SCAN", "barrier_on_the_curves_eV": {"HSE06": 0.07, "r²SCAN": 0.0}, "Marcus's_barrier_eV": {"HSE06": 0.01, "DD-r²SCAN": 0.14, "HISS": 0.07, "r²SCAN": 0.0}, "emitted_light_eV": {"HSE06": 0.4, "DD-r²SCAN": 0.96, "HISS": 0.69}, "its_width_at_0_K_eV": {"DD-r²SCAN": 0.55}, "absorbed_light_that_frees_the_carrier_eV": {"HSE06": 2.78, "DD-r²SCAN": 3.69, "HISS": 3.56, "r²SCAN": 1.65}, "doubts_on_the_cross_section": "A value over 1.1e-14 cm² passes what s-wave scattering allows at 300 K, so it only shows that the capture is very fast.", "direct_multiphonon_cross_section_at_300_K_cm²": {"HSE06": 1.2e-14, "DD-r²SCAN": 2.6e-16, "HISS": 4.1e-15, "r²SCAN": 3.6e-14}, "its_range_among_the_hybrids_in_decades": 1.7, "in_HSE06": {"coupling_eV_per_u½Å": 0.0087, "coupling_taken_at": "Li_Ga–Si_Ga(0)", "Sommerfeld_factor_at_300_K": 28.0, "coefficient_at_300_K_cm³_per_s": 7.4e-08, "cross_section_cm²": {"150 K": 2e-14, "450 K": 1e-14}, "its_activation_energy_near_300_K_eV": -0.01}}, "agreement_between_methods": {"the_level_lies": {"in the gap's lower half": "HSE06, DD-r²SCAN, HISS and r²SCAN"}, "the_lower_barrier_on_the_curves_is": {"the hole's": "HSE06, DD-r²SCAN, HISS and r²SCAN"}, "the_electron's_capture_is": {"inverted": "HSE06, DD-r²SCAN, HISS and r²SCAN"}, "the_hole's_capture_is": {"inverted": "HSE06, DD-r²SCAN, HISS and r²SCAN"}, "range_of_λ_among_the_hybrids_as_percent_of_its_mean": 19}, "atoms_in_HSE06": {"orbital_that_takes_the_carrier": "By Löwdin's projections at x = 0.5 and one k-point, which can make like atoms differ, it has 71% on O7 (mostly p) and 10% on O8 (mostly p), and 2% on the half of the atoms that is furthest from the defect.", "bonds_and_near_distances_that_change_most_Å_from_0_to_-1": ["O7–Ga2 2.008 → 1.832", "Ga1–O7 1.894 → 1.779", "O7–Li1 1.990 → 1.879", "Ga2–O11 1.962 → 2.038", "Ga2–O9 2.057 → 2.118", "Ga2–O10 2.078 → 2.138"], "columns": "atom | place at x = 0, in Å from the defect's middle | move to x = 1, in Å | moments at x = 0 and 1, in μB | Bader charges likewise", "nearest_atoms": ["Li1 | -0.07 1.44 0.01 | 0.10 0.10 0.01 | 0.00 0.00 | 0.89 0.89", "Si1 | 0.07 -1.44 -0.01 | 0.00 0.01 0.00 | 0.00 0.00 | 3.29 3.29", "O1 | 0.98 -0.16 0.28 | 0.01 0.00 0.00 | 0.00 0.00 | -1.58 -1.57", "O2 | -0.38 -1.47 -1.60 | 0.00 0.00 0.00 | 0.00 0.00 | -1.53 -1.53", "O3 | 0.93 -2.85 0.23 | 0.00 0.01 0.00 | 0.00 0.00 | -1.51 -1.51", "O4 | -1.19 -1.49 1.09 | 0.00 0.00 0.00 | 0.00 0.00 | -1.54 -1.54", "O5 | -0.43 1.59 -1.80 | -0.03 -0.01 -0.01 | 0.02 0.00 | -1.36 -1.37", "O6 | -1.39 1.59 1.38 | 0.01 0.00 0.00 | 0.00 0.00 | -1.36 -1.36", "O7 | 1.00 3.08 0.39 | 0.06 0.00 -0.06 | 0.79 0.00 | -0.81 -1.36", "Ga1 | -0.03 4.62 -0.01 | 0.10 -0.09 0.02 | 0.01 0.00 | 1.98 1.97", "O8 | 0.47 3.12 2.87 | -0.05 0.00 0.21 | 0.10 0.00 | -1.28 -1.34", "O9 | 2.77 1.57 2.01 | -0.01 -0.03 0.01 | 0.00 0.00 | -1.34 -1.34", "Ga2 | 2.99 3.08 0.64 | -0.12 0.01 -0.05 | 0.01 0.00 | 2.04 2.03", "O10 | 2.78 4.62 2.02 | -0.01 0.03 0.02 | 0.00 0.00 | -1.35 -1.35", "O11 | 4.83 3.09 1.30 | -0.05 0.00 0.00 | 0.00 0.00 | -1.35 -1.34"]}, "curves_in_HSE06": {"columns": "x | Q in u½Å | the cell's energy in eV above its own minimum, of Li_Ga–Si_Ga(0) | of Li_Ga–Si_Ga(-1). Brackets mark a point that the curve leaves out, as one charge's electrons are changing their state there or before it, and a dash one that wasn't obtained.", "points": ["-1.73 | -3.91 | 2.606 | (6.713)", "-1.28 | -2.88 | 1.403 | 4.960", "-0.84 | -1.89 | 0.602 | 3.366", "-0.41 | -0.93 | 0.143 | 2.038", "0.00 | 0.00 | 0.000 | 1.054", "0.25 | 0.57 | 0.053 | 0.604", "0.50 | 1.13 | 0.207 | 0.274", "0.75 | 1.70 | 0.446 | 0.070", "1.00 | 2.26 | 0.725 | 0.000", "1.36 | 3.06 | (1.128) | 0.150", "1.71 | 3.86 | – | 0.616", "2.05 | 4.63 | – | 1.420", "2.39 | 5.41 | – | 2.625"]}, "host_crystal": {"primitive_cell_Å": ["0.0000 3.0398 0.0000", "-1.3888 0.0000 5.6410", "6.1283 -1.5199 0.0022"], "supercell_matrix": [[-2, -2, -1], [-4, 1, 0], [1, -1, -2]], "nearest_image_Å": 12.6, "means_over_directions_in_r²SCAN": {"optical_permittivity": 3.78, "static_permittivity": 11.0, "mean_longitudinal_optical_phonon_meV": 80}, "masses_of_one_band_and_valley_in_HSE06": {"electron": {"density_of_states": 0.27, "harmonic_mean": 0.27}, "hole": {"density_of_states": 3.7, "harmonic_mean": 3.6}}}, "notes_on_the_results": {"notes_with_values_in_HSE06_unless_they_name_another_method": ["This Li_Ga–Si_Ga(0) lies 0.03 eV above the lowest that was found at that charge. The level between the two charges' lowest states, which needs a change of site, is at 1.37 eV from the valence band's edge.", "This Li_Ga–Si_Ga(-1) lies 0.09 eV above the lowest that was found at that charge, which lies on site 1 of Ga's 2 kinds (4 O at a mean 1.84 Å in the crystal) and site 2 of Ga's 2 kinds (6 O at a mean 2.00 Å in the crystal). The level between the two charges' lowest states, which needs a change of site, is at 1.37 eV from the valence band's edge."]}, "run_times": ["HSE06 relaxation and search for lower electronic states in our DFT code, 4 runs (170 atoms): 22 to 46 s each on one H100.", "HSE06 in our DFT code: both charges' relaxations, the points of both curves, and the searches for lower electronic states (170 atoms): 213 s on one H100.", "HSE06 relaxation of the perfect supercell, and band edges in the primitive cell, in our DFT code (170 atoms): 19 s on one H200.", "HSE06 electron–phonon couplings with the band edges in our DFT code (170 atoms): 186 s on one H100.", "DD-r²SCAN in our DFT code: both charges' relaxations, the points of both curves, and the searches for lower electronic states (170 atoms): 254 s on one H100.", "DD-r²SCAN relaxation of the perfect supercell, and band edges in the primitive cell, in our DFT code (170 atoms): 17 s on one H200.", "HISS in our DFT code: both charges' relaxations, the points of both curves, and the searches for lower electronic states (170 atoms): 285 s on one H100.", "HISS relaxation of the perfect supercell, and band edges in the primitive cell, in our DFT code (170 atoms): 51 s on one H200.", "r²SCAN in our DFT code: both charges' relaxations, the points of both curves, and the searches for lower electronic states (170 atoms): 1,118 s on 32 vCPUs (AMD EPYC 9755).", "r²SCAN relaxation of the perfect supercell, and band edges in the primitive cell, in our DFT code (170 atoms): 20 s on 32 vCPUs (AMD EPYC)."]}